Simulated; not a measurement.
{"formula": "Cs2LiLuBi2", "space_group": "Ibam", "property": "electric field gradients and quadrupole couplings", "method": {"name": "r²SCAN+rVV10", "program": "dft", "known_error": "In our tests on 74 crystals, 83 quadrupole couplings of various elements lay typically 10% from the measured ones, and within 25% four times in five, though small ones can be far off."}, "notes": ["The gradients are for atoms at rest. Vzz is the tensor's principal value of largest size. A coupling is the size of eQVzz/h, for the isotope's tabulated quadrupole moment Q (Stone, IAEA, INDC(NDS)-0833, 2021, and for Bi arXiv:2503.19488). The gradients are calculated with harder PAW data than usual, which can change the gradients at elements other than Bi by about a tenth.", "Spin–orbit coupling is left out, which can move the gradients at and beside Lu and Bi. In our tests it moved some heavy elements' by next to nothing, and Bi's in Bi₂Se₃ by over half.", "The remaining notes are on the crystal's structure and ground state.", "Without spin–orbit coupling, the gap in r²SCAN+rVV10 of a compound of Pb, Bi or Po can be far wider than the real one, as it is in PbTe and Bi₂Te₃.", "With spin–orbit coupling a gap in r²SCAN+rVV10 is usually too narrow, so it needn't be nearer the real one than the gap without."], "caution": "Some of these results are doubtful; see the notes after them.", "values": {"sites": {"Cs": {"Vzz_1e21_V_per_m2": -1.16, "asymmetry": 0.16, "isotope": "133Cs", "quadrupole_coupling_size_MHz": 0.096, "highest_NQR_line_MHz": 0.021}, "Li": {"Vzz_1e21_V_per_m2": 0.066, "asymmetry": 0.74, "isotope": "7Li", "quadrupole_coupling_size_MHz": 0.064, "highest_NQR_line_MHz": 0.035}, "Lu": {"Vzz_1e21_V_per_m2": 11.2, "asymmetry": 0.87, "isotope": "175Lu", "quadrupole_coupling_size_MHz": 944, "highest_NQR_line_MHz": 186}, "Bi": {"Vzz_1e21_V_per_m2": 22.6, "asymmetry": 0.2, "Vzz_axis": "at 90° to its shortest bond (to Lu)", "isotope": "209Bi", "quadrupole_coupling_size_MHz": 231, "highest_NQR_line_MHz": 38.3}}}, "structure": {"cell": {"a": 7.35, "b": 17.489, "c": 7.389}, "sites": [["Cs", "8j", 0.2232, 0.1791, 0], ["Li", "4a", 0, 0, 0.25], ["Lu", "4b", 0.5, 0, 0.25], ["Bi", "8j", 0.2438, 0.4094, 0]], "relaxed_in": "r²SCAN+rVV10", "starting_structure": "a guess, made by putting other elements into another crystal's structure, and relaxing or resizing it with learned potentials"}, "ground_state": {"method": "r²SCAN+rVV10", "program": "dft", "energy_above_hull_meV_per_atom": 0, "magnetic_order": "none"}, "notes_on_the_results": {"notes": ["By Löwdin's projections, Bi's p orbital along the axis of Vzz holds 1.34 electrons, and the two across it 1.36 each on average. These counts move charge from anions to cations, so they compare only between sites with like neighbours, and to about 0.03 electron. In our tests an imbalance of under 0.2 electron followed the gradient poorly.", "Where the asymmetry is near 1, Vzz's sign and axis say little."]}, "run_times": {"this_property": ["r²SCAN+rVV10 single point with electric field gradients (12 atoms, 75 k-points, 800 eV cutoff): 4.2 min on 4 vCPUs (Intel Xeon).", "r²SCAN+rVV10 single point (12 atoms, 75 k-points): 71 s on 4 vCPUs (Intel Xeon).", "Together these used 22 vCPU-minutes."]}}